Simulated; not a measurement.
{"formula": "CsKCd2As2", "space_group": "P4mm", "property": "band gap", "method": {"name": "HSE06, without phonons or spin–orbit coupling, but for the values that name the coupling", "program": "dft", "known_error": "In our tests on 27 semiconductors to which it gave under 1 eV, HSE06 missed the measured gap by 0.2 eV on average."}, "notes": ["In our tests on 16 gaps under 4 eV, HSE06 with the coupling was 0.2 eV narrower than measured on average, and it can be 1 eV narrower in an ionic crystal."], "structure": {"cell": {"a": 4.583, "c": 8.431}, "sites": [["Cs", "1a", 0, 0, 0], ["K", "1b", 0.5, 0.5, 0.3104], ["Cd", "2c", 0.5, 0, 0.6345], ["As", "1a", 0, 0, 0.4402], ["As", "1b", 0.5, 0.5, 0.8219]], "relaxed_in": "r²SCAN+rVV10", "starting_structure": "a calculated one from the Open Quantum Materials Database"}, "values": {"band_gap_eV": 0.83, "gap_type": "indirect", "valence_top_at": "Z", "conduction_bottom_at": "Γ", "least_direct_gap_eV": 0.93, "least_direct_gap_at": "Γ", "band_gap_with_spin_orbit_eV": 0.74}, "ground_state": {"method": "r²SCAN+rVV10", "program": "dft", "energy_above_hull_meV_per_atom": 15, "band_gap_eV": 0.6, "magnetic_order": "none"}, "notes_on_the_results": {"notes": ["The gap with spin–orbit coupling is HSE06's, less the 0.09 eV that the coupling takes from the gap in r²SCAN on this structure."]}, "run_times": {"this_property": ["HSE06 single point with band energies (6 atoms, 108 k-points, bands at 1 k-point): 20 s on 16 vCPUs (Intel Xeon).", "r²SCAN single point, 2 runs (6 atoms): 7 s (75 k-points) and 12 s (192 k-points) on 4 vCPUs (Intel Xeon).", "r²SCAN single point with band energies, 2 runs (6 atoms, 128 k-points): 12 s (bands at 6 k-points) and 28 s (bands at 92 k-points) on 4 vCPUs (Intel Xeon).", "r²SCAN+SOC single point with band energies (6 atoms, 100 k-points, with a search for the band edges over many further k-points): 28 s on 16 vCPUs (Intel Xeon).", "Together these used 17 vCPU-minutes.", "Of these, the runs added for a study of the band edges with spin–orbit coupling (methods run: r²SCAN, r²SCAN+SOC) used 11 vCPU-minutes.", "A calculation may also rest on runs that weren't added for it."]}}